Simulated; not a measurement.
{"formula": "BiCuP2Se6", "space_group": "R-3", "property": "orbital make-up of the electronic states", "method": {"name": "r²SCAN+rVV10, with Löwdin's projections of the states", "program": "our DFT code", "known_error": "In our tests on 61 crystals, our DFT code and VASP agreed within 0.05 eV on a centre and 1 point on a share nine times in ten, but another choice of orbitals often changes a share by 10 to 60% of itself, and typically moves a centre by 0.1 eV, or by 0.3 for an early metal's d and 0.7 for a metal's p."}, "notes": ["Our DFT code projects the states on free atoms' orbitals, made orthogonal by Löwdin's method, and our own script averages over energy, so counts and shares are approximate.", "A shell's centre is the mean energy of the middle 80% of its filled states, over all its element's atoms, and its marks are the means around their 10% and 90% points. Its count includes its share of the bonds, so a formally empty shell has one too.", "The shares of the highest filled and the lowest empty state are means over any states that are degenerate with them. Those within 0.3 eV can differ, since a flatter band nearby can outweigh that state.", "The rest of the states lies in shells that aren't named, such as most elements' outer s, or in no orbital, as between the atoms. At the lowest empty state it is so large that the named shells are a poor description. Most metals' empty p shells aren't projected on, so their neighbours' counts and shares take in part of that weight.", "These states are calculated without spin–orbit coupling, which would split Bi 6p and Se 4p.", "The remaining notes are on the crystal's structure and ground state.", "r²SCAN+rVV10 puts Cu's and Ag's filled d levels too high, so such a compound's gap is typically 0.6 to 1.1 eV too narrow, and can close.", "With spin–orbit coupling a gap in r²SCAN+rVV10 is usually too narrow, so it needn't be nearer the real one than the gap without."], "caution": "The crystal's structure or ground state is in some doubt; see the notes after the results.", "values": {"filled_shells": {"Bi 6s": {"electrons_per_atom": 2.0, "centre_eV": -10.35, "lower_mark_eV": -13.2, "upper_mark_eV": -3.6}, "Bi 6p": {"electrons_per_atom": 2.3, "centre_eV": null, "lower_mark_eV": null, "upper_mark_eV": -1.7}, "Cu 3d": {"electrons_per_atom": 9.8, "centre_eV": -1.49, "lower_mark_eV": -2.9, "upper_mark_eV": -0.6}, "P 3p": {"electrons_per_atom": 3.0, "centre_eV": null, "lower_mark_eV": null, "upper_mark_eV": -2.6}, "Se 4p": {"electrons_per_atom": 4.4, "centre_eV": -2.73, "lower_mark_eV": -6.3, "upper_mark_eV": -0.6}}, "shares_within_0.3_eV_of_the_valence_band_top_percent": {"Se 4p": 67, "Cu 3d": 23, "Bi 6s": 4, "P 3p": 1, "Bi 6p": 1, "the rest": 3}, "shares_within_0.3_eV_of_the_conduction_band_bottom_percent": {"Se 4p": 40, "Bi 6p": 18, "P 3p": 2, "Cu 3d": 1, "the rest": 39}, "shares_of_the_highest_filled_state_percent": {"Se 4p": 76, "Cu 3d": 14, "Bi 6s": 6, "P 3p": 1, "the rest": 3}, "shares_of_the_lowest_empty_state_percent": {"Se 4p": 34, "Bi 6p": 20, "P 3p": 1, "the rest": 44}}, "structure": {"cell": {"a": 6.569, "c": 40.469}, "sites": [["Bi", "6c", 0, 0, 0.0909], ["Cu", "6c", 0, 0, 0.3837], ["P", "6c", 0, 0, 0.2205], ["P", "6c", 0, 0, 0.2765], ["Se", "18f", 0.0059, 0.3544, 0.3723], ["Se", "18f", 0.0093, 0.6245, 0.1272]], "relaxed_in": "r²SCAN+rVV10", "starting_structure": "a calculated one from the Open Quantum Materials Database"}, "ground_state": {"method": "r²SCAN+rVV10", "program": "our DFT code", "energy_above_hull_meV_per_atom": 5, "magnetic_order": "none"}, "notes_on_the_results": {"notes": ["Part of Bi 6p lies far down, among the s bands, which pull its lower mark down to −10.3 eV, and can pull its centre too, which comes out at −3.85 eV, so neither is given as a value.", "Part of P 3p lies far down, among the s bands, which pull its lower mark down to −13.5 eV, and can pull its centre too, which comes out at −6.60 eV, so neither is given as a value.", "Energies are from the valence-band top, and states are counted down to −12 eV, or −17 for Bi 6s, Bi 6p, P 3p and Se 4p. A shell may have gaps between its marks, so its centre is a mean and needn't be a level. Weight in a distant band can pull a mark far out, and the centre too.", "The remaining notes are on the crystal's structure and ground state.", "The ground state's band edges weren't searched for again with spin–orbit coupling, so its gap with that may be too wide."]}, "run_times": {"this_property": ["Our DFT code, r²SCAN+rVV10 single point with density of states (20 atoms, 5×5×5 k-mesh, 10×10×10 k-mesh for the density of states): 67 s on 16 vCPUs (AMD EPYC)."]}}